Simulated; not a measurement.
{"formula": "TiGeO4", "space_group": "Cmmm", "property": "effective masses", "method": {"name": "r²SCAN without spin–orbit coupling or phonons, as the bare bands' conductivity masses, averaged over each edge's carriers at 300 K", "program": "The DFT code and BoltzTraP2 26.3.1"}, "notes": ["A carrier's mass is the harmonic mean over directions.", "The distance to the next band is the least at one k-point, among the states within 0.1 eV of the edge.", "The remaining notes are on the crystal's structure and ground state.", "The gap in r²SCAN is typically 20 to 30% too narrow, by our tests."], "caution": "Some of these results are doubtful; see the notes after them.", "values": {"electron_mass_mₑ": 0.7, "electron_masses_by_direction_mₑ": {"along c": 0.49, "along a": 0.81, "along b": 0.99}, "electron_density_of_states_mass_mₑ": 0.69, "effective_density_of_conduction_states_at_300_K_per_cm3": 1.4e+19, "conduction_bottom_at": "Γ", "distance_to_the_next_conduction_band_eV": 1.4, "hole_mass_mₑ": 1.7, "hole_masses_by_direction_mₑ": {"along b": 1.4, "along a": 1.6, "along c": 2.4}, "hole_density_of_states_mass_mₑ": 1.7, "effective_density_of_valence_states_at_300_K_per_cm3": 5.7e+19, "valence_top_at": "Γ", "distance_to_the_next_valence_band_eV": 0.63}, "structure": {"cell": {"a": 6.384, "b": 6.42, "c": 2.894}, "sites": [["Ti", "2a", 0, 0, 0], ["Ge", "2c", 0.5, 0, 0.5], ["O", "4h", 0.2001, 0, 0.5], ["O", "4i", 0, 0.3099, 0]], "relaxed_in": "r²SCAN", "starting_structure": "a calculated one, made by putting other elements into a structure from the Materials Project or the Crystallography Open Database and relaxing it with the learned potential PET-OMat"}, "ground_state": {"method": "r²SCAN", "program": "dft", "energy_above_hull_meV_per_atom": 15, "magnetic_order": "none"}, "notes_on_the_results": {"notes": ["The gap of these bands, 1.71 eV, is well under HSE06's with spin–orbit coupling, 2.90, so their edges may be other states than the real ones, or have other shapes."], "on_the_method": {"known_error": "These bands' gap is far from HSE06's, which our tests don't cover, and a light band's mass can then be off by a factor of two or more."}}, "run_times": {"this_property": ["r²SCAN single point with band energies, 5 runs (6 atoms, 144 k-points): from 5 s (bands at 156 k-points) to 10 s (bands at 320 k-points) on 4 vCPUs (AMD EPYC), summing to 35 s.", "BoltzTraP2, band interpolation and Boltzmann transport (6 atoms, 2 bands, 414 irreducible k-points): 8 s on 4 vCPUs (AMD EPYC).", "Together these used 2.9 vCPU-minutes."]}}